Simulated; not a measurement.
{"formula": "La2Cu3AuAs4", "space_group": "P-4m2", "property": "optical response and colour of a metal", "method": {"name": "r²SCAN", "program": "dft", "known_error": "In our tests on 21 metals, its reflectance near 633 nm missed the measured one by 4 percentage points in the median, but by 19 to 28 in copper, TiN and AuAl₂, and in an earlier test by 38 in VN."}, "notes": ["The spectrum is that of independent particles, without local fields or spin–orbit coupling. The free electrons' damping isn't calculated, but taken as 0.1 eV. The transitions between bands are smeared by 0.1 eV, and their lifetimes, which would smooth peaks and dips, are left out.", "A reflectance is a flat surface's at normal incidence, and the colour is that of its mirror reflection in daylight. They and ε are means over polarisations. The film is free-standing and has that mean ε, and the sunlight is AM1.5G. The sphere is far smaller than the wavelength, and a value for a range is a mean over photon energy.", "r²SCAN puts the filled d bands of Cu too high, so any transitions from them begin too low, in a true metal by some tenths of an eV. r²SCAN misplaces the f levels of La, so the transitions from or to them are unreliable.", "The lowest plasmon is taken as the first energy at which ε₁ rises through zero with an ε₂ under 2, or under 5 if that zero is sharp. The strongest peak of energy loss can lie far higher. Over 8 eV ε₁ often grazes zero, so the plasmon can be many eV wide, and another zero could have counted. Its energy hasn't been tested against measurement."], "structure": {"cell": {"a": 4.435, "c": 9.792}, "sites": [["La", "2g", 0, 0.5, 0.2577], ["Cu", "1a", 0, 0, 0], ["Cu", "2g", 0, 0.5, 0.6126], ["Au", "1b", 0.5, 0.5, 0], ["As", "1c", 0.5, 0.5, 0.5], ["As", "1d", 0, 0, 0.5], ["As", "2g", 0, 0.5, 0.8555]], "relaxed_in": "r²SCAN", "starting_structure": "a calculated one from the Alexandria database"}, "values": {"unscreened_plasma_energy_of_free_electrons_eV": 3.93, "least_unscreened_plasma_energy_over_polarisations_eV": 1.2, "polarisation_of_plasmon_and_onset": "across c", "lowest_plasmon_eV": 14.83, "interband_onset_eV": null, "reflectance_percent": {"450 nm": 53, "550 nm": 53, "633 nm": 54, "650 nm": 53}, "permittivity_at_633_nm": {"ε1": 5.1, "ε2": 24}, "interband_ε2": {"0.5 eV": 32, "0.75 eV": 23, "1 eV": 19, "1.25 eV": 17, "1.5 eV": 18, "2 eV": 23, "3 eV": 14, "5 eV": 7.6}, "colour_CIELAB": {"L*": 78, "a*": 0, "b*": 0, "C*": 0}, "sunlight_absorbed_by_an_opaque_piece_percent": 46, "daylight_through_a_10_nm_film_percent": 21, "width_of_hyperbolic_range_eV": 0.38, "absorption_of_a_small_sphere_in_water_um2_per_um3": {"400 to 700 nm": 14, "700 to 1350 nm": 5.6}, "mean_interband_ε2_from_800_to_2500_nm": 20}, "ground_state": {"method": "r²SCAN", "program": "dft", "energy_above_hull_meV_per_atom": 79, "magnetic_order": "none"}, "notes_on_the_results": {"notes": ["The free electrons' plasma energy is 3.93 eV (4.7 across c and 1.2 along c). The plasmon is given for light polarised across c, where the crystal conducts best. That polarisation's ε₁ first rises through zero at 1.34 eV, but with an ε₂ of 14 that is too damped to count as a plasmon. The lowest zero that is sharp, or has little loss, is the plasmon at 14.83 eV.", "Up to 8 eV, the mean ε₂ of the transitions between bands has a local peak of 24 at 1.9 eV. For light polarised across c, the ε₂ of the transitions between bands is already over 1 at 0.3 eV, the lowest energy that is looked at, so no onset is given. A clear window, in which it stays under 1 just above the plasmon, is looked for only where the plasmon lies under 5 eV.", "Between 0.5 and 5 eV, a small sphere of it in water absorbs with its most prominent peak at 1.35 eV, where its cross-section for each volume is 7.2 μm² per μm³ and ε is 0.46 + 14i for the polarisation that absorbs most. By 5 eV that cross-section has risen further, to 62. The sphere's plasmon needs ε₁ near −3.5 and a small ε₂.", "From 0.31 eV to 0.69 eV the crystal is hyperbolic: ε₁ is negative for one polarisation and positive for another, and in both larger in size than ε₂. The loss matters least at 0.34 eV, where ε is −138 + 99i across c and 18 + 12i along c. Its lower end is set by the positive ε₁, and just beyond it ε is 14 + 15i along c. Its upper end is set by the negative ε₁, and just beyond it ε is −32 + 32i across c."]}, "run_times": {"this_property": ["r²SCAN single point with independent-particle optics (10 atoms, 294 k-points, 147-point k-mesh for the optics, 160 bands, k·p interpolation between the k-points): 95 s on 4 vCPUs (AMD EPYC)."]}}